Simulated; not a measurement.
{"formula": "La2PSe", "space_group": "Pmmn", "property": "Bader charges", "method": {"name": "r²SCAN+rVV10, with Bader's analysis of the density", "program": "our DFT code", "known_error": "In our tests on over 100 crystals, our DFT code's and VASP's mean charges of an element differed by 0.01 e in the median, and by about 0.3 e at most, in perchlorates, where our DFT code's match a calculation with all the electrons."}, "notes": ["A Bader charge is not an oxidation state: in a salt it's usually smaller, and in an alloy it also counts how the atoms share the space.", "Our own script averages the atoms' charges, and gives any maximum of the density on a bond between two like atoms of a non-metal or metalloid to those atoms.", "Electrons between the atoms, as in an electride, count as an atom's unless the density has a maximum there."], "values": {"mean_charges_e": {"La": 1.63, "P": -1.84, "Se": -1.42}, "mean_basin_volumes_Å3": {"La": 22.9, "P": 32.4, "Se": 33.3}}, "structure": {"origin_choice": 2, "cell": {"a": 4.27, "b": 6.055, "c": 8.619}, "sites": [["La", "2a", 0.25, 0.25, 0.1136], ["La", "2a", 0.25, 0.25, 0.6398], ["P", "2b", 0.25, 0.75, 0.1268], ["Se", "2b", 0.25, 0.75, 0.6224]], "relaxed_in": "r²SCAN+rVV10", "starting_structure": "a calculated one from the Alexandria database"}, "ground_state": {"method": "r²SCAN+rVV10", "program": "our DFT code", "energy_above_hull_meV_per_atom": 6, "magnetic_order": "none"}, "notes_on_the_results": {"notes": ["The remaining notes are on the crystal's structure and ground state.", "The crystal lies 6 meV per atom above another structure of this formula, one from Alexandria in space group R-3m."]}, "run_times": {"this_property": ["Our DFT code, r²SCAN+rVV10 single point with Bader charges (8 atoms, 384 k-points): 52 s on 4 vCPUs (Intel Xeon)."]}}